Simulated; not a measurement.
{"formula": "Sr3GeO", "space_group": "Pnma", "property": "point defect", "of": {"defect": "Ge on O's site"}, "method": {"name": "DD-RSH-CAM supercell at one k-point, with the atoms held where r²SCAN+rVV10 left them after a search in PBEsol, and corrected for its size", "program": "VASP 6.6.1, with our DFT code for the band gap and the permittivities, and pydefect 0.10.1 for the correction", "known_error": "This sort of defect wasn't checked systematically, but donors' levels deeper than 0.1 eV were 0.4 eV from measured ones on average, and anion vacancies' 0.2 eV."}, "notes": ["Charges from +4 to −2 were calculated, in a supercell of 60 atoms whose images lie 10.1 Å apart. There, at one mean-value k-point, away from Γ, VASP relaxed 26 defect structures with PBEsol, and then, with r²SCAN+rVV10, the best at each charge that the defect held. A relaxation stops, often at its first step in the second functional, once it is predicted to gain under 4 meV more in the first or 8 meV in the second, and that gain is counted. One that runs out of steps may have up to 50 meV left. The size correction (after Kumagai and Oba) uses a static permittivity of 25 to 28 by axis."], "caution": "Some of these results are doubtful; see the notes after them.", "values": {"host_band_gap_eV": 0.66}, "structure": {"cell": {"a": 7.109, "b": 10.06, "c": 7.109}, "sites": [["Sr", "4c", 0.0073, 0.25, 0.0575], ["Sr", "8d", 0.2234, 0.0298, 0.7231], ["Ge", "4c", 0.4804, 0.25, -0.0045], ["O", "4a", 0, 0, 0]], "relaxed_in": "r²SCAN+rVV10", "starting_structure": "a measured one from the Crystallography Open Database"}, "ground_state": {"method": "r²SCAN+rVV10", "program": "our DFT code", "energy_above_hull_meV_per_atom": 0, "magnetic_order": "none"}, "notes_on_the_results": {"notes": ["VASP then ran DD-RSH-CAM on five of the defect's structures and on the perfect cell, with the atoms held. Those are the states that were stable in r²SCAN or might become so, and the hybrid hasn't tested any other charge. The valence-band top is the perfect cell's highest level, moved by r²SCAN's step from its k-point to the true top, and the gap of 0.7 eV is DD-RSH-CAM's by our DFT code. DD-RSH-CAM's share of exact exchange falls from 100% at short range to 9% at long range, which is the inverse of the crystal's electronic permittivity, and is half way between at 0.4 Å.", "As the Fermi level rises through the gap, the defect's charge goes from +1 to 0, then −1. (+1/0) lies 0.41 eV above the valence-band top and 0.26 eV below the conduction-band bottom. (0/−1) lies 0.47 eV above the valence-band top and 0.19 eV below the conduction-band bottom.", "Counting from the valence-band top, the study from r²SCAN+rVV10's energies, in HSE06's gap of 0.7 eV, has (+1/−1) at 0.45 eV; (−1/−2) at 0.70 eV. That puts (+1/−1) 0.28 eV and (−1/−2) 0.03 eV below HSE06's conduction-band bottom.", "At a charge of −1, with one unpaired electron and 65% of the atoms' spin on two Ge and four Sr, it has 1 Ge at 2.40 Å and 1 Sr at 2.83 Å, where O had 6 Sr at 2.55 Å (of which 5 Sr are now 2.96 to 5.26 Å away), and lies 3.1 Å off the site, and one Ge atom has moved 1.0 Å away from the defect's site. At a charge of 0, it has 1 Ge at 2.36 Å, where O had 6 Sr at 2.55 Å (of which 6 Sr are now 2.89 to 5.24 Å away), and lies 3.1 Å off the site, and one Ge atom has moved 1.0 Å away from the defect's site. At a charge of +1, with one unpaired electron and 50% of the atoms' spin on one Ge and four Sr, it has 1 Ge at 2.31 Å, where O had 6 Sr at 2.55 Å (of which 6 Sr are now 2.88 to 5.24 Å away), and lies 3.1 Å off the site, and one Ge atom has moved 1.0 Å away from the defect's site.", "At a charge of +3 and −2 at least one starting structure didn't settle, or rearranged the whole cell, and is left out.", "At a charge of −1, 0 and +1 it has moved so far that it is really an interstitial beside a vacancy. Only the nearest neighbours are listed, so longer bonds may be left out.", "The charge 0 is stable by only 0.03 eV, which is within this method's error, so it may not be stable at all. In our tests on nine oxides of Zn, Cd or main-group metals, DD-RSH-CAM's gap was always wider than the measured one, by 0.7 eV on average. So this gap may be too wide, and levels may lie nearer one edge or both than is given.", "The remaining notes are on the crystal's structure and ground state.", "At its size, the gap in r²SCAN+rVV10 is typically 20 to 40% too narrow, by our tests, and can be under half the real one."]}, "run_times": {"this_property": ["Our DFT code, r²SCAN DFPT permittivity and Born charges with their ground state (20 atoms, 72 k-points, 576-point k-mesh for the density and further k-points of its own for the field's response): 2.1 min on 32 vCPUs (AMD EPYC).", "Our DFT code, r²SCAN DFPT permittivity and Born charges with their ground state (20 atoms, 294 k-points, further k-points of its own for the field's response): 8.3 min on 16 vCPUs (AMD EPYC).", "Our DFT code, RPA@r²SCAN dielectric matrix at one q-point with its ground state (20 atoms, 2 k-points, 2,121 empty bands, 100 eV screening cutoff): 1.9 min on 16 vCPUs (AMD EPYC).", "Our DFT code, DD-RSH-CAM single point (20 atoms, 32 k-points): 2.1 min on 32 vCPUs (AMD EPYC).", "Our DFT code, r²SCAN single point, 2 runs (20 atoms): 15 s (24 k-points) and 24 s (72 k-points) on 4 vCPUs (AMD EPYC).", "Our DFT code, r²SCAN single point with band energies (20 atoms, 54 k-points, bands at 74 k-points): 22 s on 16 vCPUs (AMD EPYC).", "Our DFT code, r²SCAN single point with band energies, 2 runs (20 atoms): 18 s (32 k-points, bands at 4 k-points) and 21 s (54 k-points, bands at 5 k-points) on 4 vCPUs (AMD EPYC).", "Our DFT code, HSE06 single point (20 atoms, 32 k-points): 92 s on 32 vCPUs (AMD EPYC).", "Our DFT code, r²SCAN DFPT Γ-point phonons, permittivity and Born charges with their ground state (20 atoms, 72 k-points): 42 min on 16 vCPUs (AMD EPYC).", "pydefect, finite-size charge corrections, 33 runs: 2 to 3 s each on 4 vCPUs, summing to 83 s.", "Its runs, timed or not, include those on the perfect crystal, and the semilocal search for the defect's structures."]}}